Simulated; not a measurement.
{"formula": "ScVO4", "space_group": "I4_1/amd", "property": "point defect", "of": {"defect": "Sm on Sc's site"}, "method": {"name": "r²SCAN supercell at one k-point, searched from several starting structures in PBEsol, relaxed in VASP, given its energies by single points in our DFT code, corrected for its size, and set against HSE06's band edges, with VASP's changes of energy in a larger supercell of 192 atoms, with the 4f electrons of Sm held in the core, as many as Sm³⁺ has", "program": "VASP 6.6.1 for the supercells' structures, with our DFT code for their energies, our DFT code for the band edges and the permittivity, and pydefect 0.10.1 for the correction", "known_error": "This sort of defect wasn't checked systematically, but donors' levels deeper than 0.1 eV were 0.4 eV from measured ones on average, and anion vacancies' 0.6 eV; any level at which the 4f shell of Sm gains or loses an electron is missing, and so is any charge that needs one; formation energies were 0.5 eV off for Schottky and Frenkel pairs, nearly all in halides, and a like calculation of neutral oxygen vacancies was 0.8 eV off; those tests had no larger supercell. All those tests but the oxygen vacancies' had VASP's energies for the supercells, and not our DFT code's. The cells weren't relaxed again in our DFT code, which would usually change the energies only slightly."}, "notes": ["Charges from +2 to −2 were calculated, in a supercell of 72 atoms whose images lie 9.6 Å apart. There, at one mean-value k-point, away from Γ, VASP relaxed 20 defect structures with PBEsol, and then, with r²SCAN, the best at each charge that the defect held. A relaxation stops, often at its first step in the second functional, once it is predicted to gain under 4 meV more in the first or 8 meV in the second, and that gain is counted. One that runs out of steps may have up to 50 meV left. The size correction (after Kumagai and Oba) uses a static permittivity of 13 to 28 by axis.", "The 4f electrons of Sm are held in the core, so any band edge, level or trapping that they would bring is left out.", "O₂ is taken as no richer than at 1000 K and 1 bar, and all else is at 0 K.", "The remaining notes are on the crystal's structure and ground state.", "In our tests on thirteen oxides of pentavalent V, the gap in r²SCAN was from 13% narrower than the measured one to 30% wider, and more often wider."], "caution": "Some of these results are doubtful; see the notes after them.", "values": {"host_band_gap_eV": 4.16, "stable_charges": [0], "further_charges_may_be_stable": true, "transition_levels": [], "formation_energy_with_fermi_level_at_valence_band_top_eV": {"0": 0.51}, "formation_energy_with_fermi_level_in_mid_gap_eV": 0.51, "growth_for_these_energies": {"favours_the_defect": "most", "chemical_potentials_from_elements_at_0_K_eV": {"Sm": -6.83, "Sc": -5.98}, "in_equilibrium_with": ["solid SmVO₄ from the Materials Project"]}}, "structure": {"origin_choice": 2, "cell": {"a": 6.781, "c": 6.116}, "sites": [["Sc", "4a", 0, 0.75, 0.125], ["V", "4b", 0, 0.25, 0.375], ["O", "16h", 0, 0.0571, 0.197]], "relaxed_in": "r²SCAN", "starting_structure": "a measured one from the Crystallography Open Database"}, "ground_state": {"method": "r²SCAN", "program": "our DFT code", "energy_above_hull_meV_per_atom": 0, "magnetic_order": "none"}, "notes_on_the_results": {"notes": ["Aligned by the mean electrostatic potential, HSE06's valence-band top lies 0.65 eV below r²SCAN's, and its conduction-band bottom 0.53 eV above r²SCAN's, whose gap is 2.99 eV with the supercell's settings. Unless it is said below, a deep level stays put while those edges move, so its depth changes by that edge's shift.", "The formation energies and levels are from single points in our DFT code with r²SCAN, at the same k-point, on the structures that VASP relaxed: the perfect cell's and the defect's at charges of +2 and 0, and also as the trapped hole distorts it. The elements' energies are our DFT code's too, as the chemical potentials are. The structures, the spins, the orbitals that decide which states count, the changes in the larger supercell and the relaxation that follows a capture are VASP's. So are r²SCAN's own gap and band edges above. Our DFT code holds the 4f electrons of Sm in the core too, with an f projector that was set by agreement with VASP.", "With r²SCAN, VASP also relaxed the states that are stable or nearly so in a larger supercell, of 192 atoms whose images lie 13.6 Å apart, and corrected them likewise. That changed their energies by −0.05 eV at +2, +0.09 eV at +1 with the hole trapped and +0.03 eV at 0. The results include those changes, while the structures, the relaxation that follows a capture and any other state's energy are the first cell's. Counting from the valence-band top, the first cell alone gave (+2/+1) unsettled at 0.01 eV; (+1/0) at 0.33 eV. Not all of that is settled.", "The charges' crossing (+2/0) lies 0.21 eV above the valence-band top.", "At a charge of 0, it has 8 O at 2.28 to 2.44 Å, where Sc had 8 O at 2.13 to 2.36 Å. At a charge of +2, it has 8 O at 2.19 to 2.56 Å, where Sc had 8 O at 2.13 to 2.36 Å, and one O atom has moved 1.0 Å off its site. At a charge of +1 the defect has the localised hole. It is shared by two O, which close from 2.75 to 2.31 Å and hold 38% and 29% of its orbital.", "The following capture's numbers are only for information, and aren't settled, since the energy of one of its two charges isn't. At a charge of +1 the defect can capture an electron from the conduction-band bottom, which frees 3.89 eV. The atoms then move, by 2.8 amu^½ Å in mass-weighted distance, and give 1.04 eV to phonons, so the emission peaks at 2.85 eV. Of that relaxation, 0.26 eV is the correction for the cell's size, mostly for the ions' polarisation beyond it. The motion and its forces are only those within the cell. By the forces that set off that motion, the phonons' mean energy is 66 meV, and so the Huang–Rhys factor is 16. That makes the band 0.62 eV wide at half its height in the cold, and 0.67 eV at 300 K. The two states' parabolas cross 1.9 eV up, which is the classical barrier to capture without light. Any error in HSE06's gap passes into these energies.", "At a charge of +1 no opposite charge draws the hole, and the perfect crystal may trap one about as deeply, as it did in about half of our other such cases. So that charge's energy and levels aren't settled. Whether a charge more positive than 0 is stable isn't known, since that turns on an energy that this method can't give.", "These numbers aren't settled, and are only for information. With the Fermi level at the valence-band top, the formation energy came out at 0.08 eV at a charge of +2 and 0.23 eV at +1. A localised carrier's energy is from an orbital of the distorted cell without it, and moves with its band edge from r²SCAN to HSE06. Counted from the valence-band top, the runs put the level (+2/+1) at 0.15 eV and the level (+1/0) at 0.27 eV.", "An electron that might trap itself beside it wasn't sought. This Sm has no valence electron left to give once the defect's charge is 0, so at +2 the further holes are on the host's atoms, some of which may have formed a new bond. Only the nearest neighbours are listed, so longer bonds may be left out. In such a compound of V, HSE06's gap may be too wide as well as too narrow, and the levels' depths err with it. The edges' error also passes into the formation energies of charged states, and of those with a shallow or localised carrier."]}, "run_times": {"this_property": ["Our DFT code, r²SCAN single point, 2 runs: 4 s (12 atoms, 4×4×4 k-mesh) and 50 s (72 atoms, 1 k-point) on 4 vCPUs (Intel Xeon).", "Our DFT code, r²SCAN single point, 3 runs (72 atoms, 1 k-point): from 6 s to 7 s on 16 vCPUs (Intel Xeon), summing to 19 s.", "Our DFT code, HSE06 single point (12 atoms, 32 k-points): 7 s on 16 vCPUs (AMD EPYC).", "Our DFT code, r²SCAN single point with band energies, 2 runs (12 atoms, 5×5×5 k-mesh): 4 s (bands at 4 k-points) and 27 s (bands at 16 k-points) on 4 vCPUs (Intel Xeon).", "Our DFT code, r²SCAN DFPT Γ-point phonons, permittivity and Born charges with their ground state (12 atoms, 4×4×4 k-mesh, further k-points of its own for the field's response): 4 s on one H100 GPU.", "pydefect, finite-size charge corrections, 27 runs: 2 to 4 s each on 4 vCPUs, summing to 66 s.", "Its runs, timed or not, include those on the perfect crystal, and any on an element, but not those behind its hull of competing phases."]}}